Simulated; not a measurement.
{"formula": "Ti4MoSe4", "space_group": "I4/m", "property": "electric field gradients and quadrupole couplings", "method": {"name": "r²SCAN", "program": "dft", "known_error": "In our tests on 74 crystals, 83 quadrupole couplings of various elements lay typically 10% from the measured ones, and within 25% four times in five, though small ones can be far off."}, "notes": ["The gradients are for atoms at rest. Vzz is the tensor's principal value of largest size. A coupling is the size of eQVzz/h, for the isotope's tabulated quadrupole moment Q (Stone, IAEA, INDC(NDS)-0833, 2021)."], "caution": "Some of these results are doubtful; see the notes after them.", "values": {"sites": {"Ti": {"Vzz_1e21_V_per_m2": -2.74, "asymmetry": 0.02, "Vzz_axis": "at right angles to c (towards a neighbouring Se)", "isotope": "49Ti", "quadrupole_coupling_size_MHz": 16.4, "highest_NQR_line_MHz": 3.51}, "Mo": {"Vzz_1e21_V_per_m2": -11.8, "asymmetry": 0.0, "isotope": "95Mo", "quadrupole_coupling_size_MHz": 6.28, "highest_NQR_line_MHz": 1.88}, "Se": {"Vzz_1e21_V_per_m2": 8.4, "asymmetry": 0.25}}}, "structure": {"cell": {"a": 9.635, "c": 3.483}, "sites": [["Ti", "8h", 0.3098, 0.379, 0], ["Mo", "2a", 0, 0, 0], ["Se", "8h", 0.0604, 0.2752, 0]], "relaxed_in": "r²SCAN", "starting_structure": "a calculated one, made by putting other elements into a structure from the Materials Project or the Crystallography Open Database and relaxing it with the learned potential PET-OMat"}, "ground_state": {"method": "r²SCAN", "program": "dft", "energy_above_hull_meV_per_atom": 20, "magnetic_order": "none"}, "notes_on_the_results": {"notes": ["Among the atoms of Ti, Vzz lies along 2 different directions.", "At Mo and Se, a coarser mesh of k-points may change the gradient by up to a quarter, or by 0.04 × 10²¹ V/m² where it is small."]}, "run_times": {"this_property": ["r²SCAN single point with electric field gradients, 2 runs (9 atoms): 12 s (1,296 k-points) and 17 s (2,592 k-points) on 16 vCPUs (AMD EPYC)."]}}